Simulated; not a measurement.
{"formula": "Sr2ZnF6", "space_group": "Cmce", "property": "band gap", "method": {"name": "HSE06, without phonons or spin–orbit coupling, but for the values that name the coupling", "program": "dft"}, "notes": ["Coordinates of k are in the reciprocal axes of the conventional cell."], "structure": {"cell": {"a": 5.466, "b": 15.97, "c": 5.764}, "sites": [["Sr", "8f", 0, 0.1586, 0.4989], ["Zn", "4a", 0, 0, 0], ["F", "8e", 0.25, 0.0414, 0.25], ["F", "8e", 0.25, 0.2428, 0.25], ["F", "8f", 0, 0.1147, 0.8986]], "relaxed_in": "r²SCAN", "starting_structure": "a calculated one from the Alexandria database"}, "values": {"band_gap_eV": 7.25, "gap_type": "indirect", "valence_top_at": "zone-boundary point k = (0, 1, 0)", "conduction_bottom_at": "Γ", "least_direct_gap_eV": 7.3, "least_direct_gap_at": "Γ", "band_gap_with_spin_orbit_eV": 7.25}, "ground_state": {"method": "r²SCAN", "program": "dft", "energy_above_hull_meV_per_atom": 31, "band_gap_eV": 5.55, "magnetic_order": "none"}, "notes_on_the_results": {"notes": ["Spin–orbit coupling doesn't change the gap in r²SCAN on this structure, and so is taken not to change HSE06's."], "on_the_method": {"known_error": "In our tests on 19 halides to which it gave over 6 eV, HSE06 was 2 eV narrower than the measured gap on average."}}, "run_times": {"this_property": ["HSE06 single point with band energies, 2 runs (18 atoms, 36 k-points): 27 s (bands at 1 k-point) and 29 s (bands at 4 k-points) on 16 vCPUs (AMD EPYC).", "r²SCAN+SOC single point with band energies (18 atoms, 36 k-points, with a search for the band edges over many further k-points): 15 s on 16 vCPUs (AMD EPYC).", "Together these used 19 vCPU-minutes.", "Of these, the runs added for a study of the band edges with spin–orbit coupling (methods run: r²SCAN+SOC) used 4.0 vCPU-minutes.", "A calculation may also rest on runs that weren't added for it."]}}